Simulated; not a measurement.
{"formula": "ZrZn2Ge", "space_group": "I4/mmm", "property": "Bader charges", "method": {"name": "r²SCAN, with Bader's analysis of the density", "program": "our DFT code", "known_error": "In our tests on over 100 crystals, our DFT code's and VASP's mean charges of an element differed by 0.01 e in the median, and by about 0.3 e at most, in perchlorates, where our DFT code's match a calculation with all the electrons."}, "notes": ["Sites are numbered by element in the order of the structure's list, and are given only where an element's atoms differ by 0.05 e or more.", "A Bader charge is not an oxidation state: in a salt it's usually smaller, and in an alloy it also counts how the atoms share the space.", "Our own script averages the atoms' charges, and gives any maximum of the density on a bond between two like atoms of a non-metal or metalloid to those atoms.", "Electrons between the atoms, as in an electride, count as an atom's unless the density has a maximum there."], "caution": "The crystal's structure or ground state is in some doubt; see the notes after the results.", "structure": {"cell": {"a": 3.941, "c": 17.214}, "sites": [["Zr", "4e", 0, 0, 0.126], ["Zn", "4c", 0, 0.5, 0], ["Zn", "4e", 0, 0, 0.4001], ["Ge", "4d", 0, 0.5, 0.25]], "relaxed_in": "r²SCAN", "starting_structure": "a calculated one from the Alexandria database"}, "values": {"mean_charges_e": {"Zr": 1.4, "Zn": -0.39, "Ge": -0.63}, "charges_of_unlike_sites_e": {"Zn1": -0.35, "Zn2": -0.42}, "mean_basin_volumes_Å3": {"Zr": 14.8, "Zn": 15.8, "Ge": 20.4}}, "ground_state": {"method": "r²SCAN", "program": "our DFT code", "energy_above_hull_meV_per_atom": 103, "magnetic_order": "none"}, "notes_on_the_results": {"notes": ["The remaining notes are on the crystal's structure and ground state.", "Another structure of this formula, one from Alexandria in space group P4/mmm, lies 62 meV per atom below the crystal."]}, "run_times": {"this_property": ["Our DFT code, r²SCAN single point with Bader charges (8 atoms, 675 k-points): 27 s on 4 vCPUs (Intel Xeon)."]}}